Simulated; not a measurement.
{"material": "amorphous SiO₂/largely crystalline HfO₂ with an oxide layer of 75% Dy and 25% Ta", "family": "dipole layers between amorphous silica and largely crystalline hafnia", "design": {"dopant": "Dy", "codopant": "Ta", "share": 25}, "added_cations_1e14_per_cm2": {"Dy": 5.44, "Ta": 1.81}, "method": "Learned potentials made this structure. NEP89 quenched the two films, and PET-MAD relaxed them, and then, with every mass set to 25 u, melted the middle of the stack at 5000 K, held it at 3200 K for 4.5 ps, cooled it to 1400 K in 9 ps and then to 100 K, and relaxed it. r²SCAN in our DFT code at 500 eV (PAW, Γ point, dipole correction) then relaxed it for up to 12 steps, towards 0.12 eV/Å. Atoms tagged 0 stayed where the potentials put them, and those tagged 2 moved as one body. The undoped stacks' and crystalline oxides' values were calculated beforehand in our DFT code, with the same PAW files. A threshold shift is the vacuum step of a blank, which is the same stack with a layer of HfO₂, less this stack's. The learned potential is poor for open 4f shells, so it melted Y in place of Dy, and only the DFT relaxation tells the two apart. There Dy is trivalent, with its 4f electrons held in the core, so their levels are left out of the gap.", "check_against_measurements": "This method missed its check: for six elements, differences between mean shifts were 0.32 V off, where 0.25 was allowed and predicting no change gives 0.44. That supports a large change's direction, and not its size. The other quantities are unchecked. Measured with Dy alone, in other stacks: about −0.25 V from a 1 nm cap, of which an unknown share reached the interface (Van Elshocht et al., Journal of Vacuum Science and Technology B 27, 209, 2009).", "limits": "There is no silicon channel, gate metal or fixed charge, and the layer was put at the interface by hand. The potentials have no explicit long-range electrostatics. PET-MAD's energies favour large dipoles more than r²SCAN's do, so it probably exaggerates differences between layers. The slab's free faces can set its gap. The melt's height is fixed by an assumed volume for each oxide, which the added thickness mostly repeats.", "note": "This is one small glass. Its step scatters from glass to glass by 0.6 to 1.2 V, depending on the layer, so only the mean of many is a prediction. A state's shares are as our DFT code divides it among the atoms, and another division would give other shares.", "caution": "Some of these results are doubtful; see the notes after them.", "zero_of_the_shifts": "The blank only adds HfO₂ to HfO₂, which should shift nothing, yet its vacuum step lies 0.26 ± 0.05 V from that of the stack with no layer, for an unknown cause. So the zero of these shifts is unsure by about that much, and those from the blank were mostly more negative than the measured ones.", "threshold_shift_of_all_cells_V": {"mean": -0.302, "standard_error": 0.072, "cells": 127, "mean_from_the_stack_with_no_layer": -0.039}, "r2SCAN": {"vacuum_step_hafnia_less_silica_eV": -1.663, "slab_gap_eV": 4.043, "highest_filled_state_shares": {"Si": 0.0, "O": 0.95, "Hf": 0.03, "Dy": 0.02, "Ta": 0.0}, "lowest_empty_state_shares": {"Si": 0.01, "O": 0.33, "Hf": 0.08, "Dy": 0.01, "Ta": 0.56}, "threshold_shift_V": -0.121, "largest_force_left_eV_per_angstrom": 0.178, "dopants": {"Dy": {"effective_coordination_number": 5.1, "oxygen_bond_angstrom": 2.228, "share_of_its_oxygens_on_Si": 0.57, "share_of_its_oxygens_on_Hf": 0.54}, "Ta": {"effective_coordination_number": 4.65, "oxygen_bond_angstrom": 1.918, "share_of_its_oxygens_on_Si": 0.2, "share_of_its_oxygens_on_Hf": 0.6}}, "Si_O_Si_bridges": 39, "oxygens_on_one_Si": 18, "O_O_bonds": 0}, "structure_from_the_learned_potentials": {"cell_angstrom": [10.5, 10.5, 30.0], "elements": "Si Si Si O O Si O Si O O O O O Si O Si O Si O O O Si O O Si O O O O O Si Si Si O Si Si O Si O O O O Si O Si O O O O O Si Si O O O Si Si O O O Si O O Si O O O O O O O O O O Hf O Hf Hf Hf O O Hf O O O O O O Hf Hf O Hf Hf O O Hf Hf O O Hf Hf Hf O O O Hf O Hf O Hf Hf O O O O O Hf O O Hf O O O O O O O O O O Hf O O O O O Hf O O Hf O O O Hf O O Dy O O O Dy Ta O Dy O O O O Dy Dy O O Dy O O Ta", "tags": "0111111110000101010111011111001000110011111001111100000000010000100101112111222211211221122121221212212121112212111211221111212112112221212222211111111111111111111111", "positions_angstrom": [[6.223, 4.49, 6.866], [6.305, 4.374, 9.986], [9.472, 1.607, 10.825], [5.63, 5.845, 10.159], [8.384, 8.805, 13.4], [2.114, 9.874, 13.45], [1.03, 4.801, 9.858], [0.43, 10.019, 15.968], [10.17, 3.592, 19.366], [4.187, 0.811, 6.215], [7.568, 8.087, 6.317], [6.368, 3.982, 8.394], [7.666, 4.291, 6.118], [4.666, 9.724, 15.161], [9.73, 7.758, 7.798], [4.201, 2.45, 11.465], [4.166, 2.169, 8.41], [0.712, 9.419, 10.81], [9.373, 4.705, 8.052], [8.884, 1.774, 12.34], [1.922, 9.163, 11.951], [4.43, 2.286, 14.575], [4.89, 8.663, 6.67], [1.04, 9.392, 14.598], [8.813, 7.74, 12.16], [5.035, 8.163, 11.051], [9.324, 6.357, 12.749], [0.169, 0.474, 10.842], [3.679, 10.112, 8.509], [10.27, 10.38, 7.526], [7.43, 0.085, 9.655], [9.988, 9.17, 8.54], [6.169, 7.696, 7.126], [6.127, 0.39, 8.691], [6.191, 7.375, 10.28], [1.179, 8.674, 18.548], [9.416, 6.224, 5.769], [9.2, 7.764, 6.263], [9.936, 3.108, 10.414], [0.686, 4.114, 12.536], [2.064, 0.928, 13.307], [2.48, 5.9, 11.694], [1.743, 4.545, 11.343], [8.571, 9.499, 9.217], [10.389, 3.931, 9.065], [4.905, 5.765, 13.623], [8.348, 1.422, 9.683], [7.682, 4.391, 10.769], [3.562, 9.184, 13.972], [7.575, 7.472, 11.138], [9.216, 4.729, 6.422], [3.746, 9.859, 6.889], [6.428, 7.874, 8.75], [5.076, 3.48, 6.26], [2.205, 9.547, 6.348], [0.645, 10.102, 6.192], [0.906, 2.618, 6.523], [0.977, 9.071, 9.16], [0.717, 1.18, 5.721], [6.155, 9.487, 14.595], [3.995, 2.358, 6.789], [5.842, 6.102, 6.828], [2.51, 2.918, 6.397], [4.596, 0.791, 9.172], [4.181, 1.004, 10.71], [0.59, 2.769, 8.143], [10.373, 3.712, 5.846], [4.715, 1.998, 12.97], [10.183, 8.895, 5.497], [10.023, 8.466, 11.323], [2.788, 3.24, 11.43], [4.433, 8.976, 16.598], [9.73, 4.674, 22.68], [9.414, 6.032, 18.714], [7.988, 4.501, 19.109], [9.255, 6.98, 15.746], [0.982, 0.539, 22.973], [6.23, 8.447, 24.07], [2.726, 3.201, 24.073], [6.23, 9.921, 22.681], [4.532, 6.213, 20.913], [9.624, 1.897, 20.333], [6.23, 1.949, 22.488], [0.913, 1.117, 20.732], [8.009, 5.926, 20.854], [4.478, 1.904, 24.446], [0.98, 1.909, 24.446], [2.485, 4.528, 19.391], [7.953, 9.962, 18.809], [9.73, 3.203, 24.073], [2.732, 9.924, 22.687], [9.582, 7.239, 20.345], [6.227, 3.199, 24.072], [8.519, 3.775, 17.127], [0.98, 7.157, 24.446], [9.733, 8.452, 24.074], [4.453, 4.111, 18.452], [2.73, 1.951, 22.487], [1.352, 7.074, 18.322], [4.48, 0.537, 22.972], [4.478, 5.786, 22.966], [5.437, 7.225, 17.421], [6.233, 7.197, 22.484], [10.221, 8.918, 19.249], [7.976, 1.904, 24.444], [7.946, 8.384, 15.482], [0.663, 4.732, 16.6], [6.142, 2.075, 20.296], [7.981, 7.154, 24.439], [0.979, 5.79, 22.97], [6.282, 7.191, 20.413], [0.976, 4.351, 24.499], [8.067, 0.601, 20.733], [4.44, 0.796, 20.739], [4.4, 0.82, 15.335], [4.479, 4.345, 24.494], [9.356, 5.059, 15.782], [7.924, 3.166, 20.589], [9.736, 1.953, 22.489], [2.731, 8.45, 24.072], [1.387, 9.607, 17.236], [6.348, 3.366, 18.602], [3.883, 6.313, 18.388], [5.244, 8.41, 19.241], [7.978, 4.347, 24.495], [7.904, 8.46, 20.23], [9.732, 9.924, 22.686], [7.862, 1.209, 15.381], [6.302, 0.562, 18.793], [6.229, 4.671, 22.68], [2.846, 6.842, 20.046], [7.747, 4.848, 14.422], [4.482, 7.152, 24.439], [2.729, 7.201, 22.486], [9.741, 7.203, 22.487], [6.586, 6.065, 18.744], [7.979, 5.786, 22.968], [0.927, 6.251, 20.74], [2.727, 4.673, 22.684], [7.98, 0.536, 22.973], [4.482, 9.594, 24.497], [7.979, 9.596, 24.498], [0.982, 9.599, 24.503], [0.753, 5.083, 18.504], [9.722, 3.214, 14.898], [5.743, 3.139, 14.981], [4.242, 10.348, 18.667], [6.476, 6.91, 15.652], [3.686, 2.218, 18.351], [0.387, 1.173, 15.877], [2.735, 2.444, 20.384], [5.93, 5.068, 14.945], [7.204, 8.698, 17.405], [8.921, 4.274, 12.425], [3.142, 3.147, 14.906], [5.341, 3.32, 10.766], [9.087, 1.189, 18.248], [5.092, 5.121, 16.682], [3.808, 7.271, 12.427], [1.259, 2.689, 14.132], [9.402, 9.655, 16.262], [6.96, 10.322, 11.165], [7.321, 0.323, 13.132], [2.485, 8.89, 19.529], [4.709, 3.501, 20.462], [9.112, 1.975, 16.368]]}, "structure_after_r2SCAN": {"cell_angstrom": [10.5, 10.5, 30.0], "elements": "Si Si Si O O Si O Si O O O O O Si O Si O Si O O O Si O O Si O O O O O Si Si Si O Si Si O Si O O O O Si O Si O O O O O Si Si O O O Si Si O O O Si O O Si O O O O O O O O O O Hf O Hf Hf Hf O O Hf O O O O O O Hf Hf O Hf Hf O O Hf Hf O O Hf Hf Hf O O O Hf O Hf O Hf Hf O O O O O Hf O O Hf O O O O O O O O O O Hf O O O O O Hf O O Hf O O O Hf O O Dy O O O Dy Ta O Dy O O O O Dy Dy O O Dy O O Ta", "tags": "0111111110000101010111011111001000110011111001111100000000010000100101112111222211211221122121221212212121112212111211221111212112112221212222211111111111111111111111", "positions_angstrom": [[6.223, 4.49, 6.866], [6.4, 4.432, 9.948], [9.412, 1.669, 10.764], [5.677, 5.863, 10.188], [8.293, 9.073, 13.273], [1.955, 10.347, 13.281], [1.037, 4.875, 9.729], [0.194, 10.594, 15.701], [9.987, 4.171, 18.759], [4.187, 0.811, 6.215], [7.568, 8.087, 6.317], [6.368, 3.982, 8.394], [7.666, 4.291, 6.118], [4.502, 10.161, 14.955], [9.73, 7.758, 7.798], [4.273, 2.601, 11.394], [4.166, 2.169, 8.41], [0.654, 9.491, 10.762], [9.373, 4.705, 8.052], [8.76, 1.97, 12.22], [1.884, 9.461, 11.866], [4.435, 2.665, 14.503], [4.89, 8.663, 6.67], [0.766, 9.915, 14.326], [8.812, 7.902, 12.226], [5.13, 8.261, 11.018], [9.444, 6.603, 13.037], [0.052, 0.507, 10.811], [3.679, 10.112, 8.509], [10.27, 10.38, 7.526], [7.455, 0.127, 9.596], [9.988, 9.17, 8.54], [6.169, 7.696, 7.126], [6.127, 0.39, 8.691], [6.252, 7.386, 10.296], [1.058, 9.261, 18.146], [9.416, 6.224, 5.769], [9.2, 7.764, 6.263], [10.01, 3.129, 10.422], [0.792, 4.42, 12.362], [1.954, 1.403, 13.125], [2.492, 6.216, 11.376], [1.853, 4.785, 11.16], [8.571, 9.499, 9.217], [10.389, 3.931, 9.065], [4.656, 6.086, 13.34], [8.355, 1.484, 9.563], [7.866, 4.55, 10.531], [3.387, 9.681, 13.816], [7.64, 7.425, 11.197], [9.216, 4.729, 6.422], [3.746, 9.859, 6.889], [6.428, 7.874, 8.75], [5.076, 3.48, 6.26], [2.205, 9.547, 6.348], [0.645, 10.102, 6.192], [0.906, 2.618, 6.523], [0.977, 9.071, 9.16], [0.717, 1.18, 5.721], [5.972, 9.91, 14.364], [3.995, 2.358, 6.789], [5.842, 6.102, 6.828], [2.51, 2.918, 6.397], [4.596, 0.791, 9.172], [4.202, 1.11, 10.709], [0.59, 2.769, 8.143], [10.373, 3.712, 5.846], [4.727, 2.146, 12.936], [10.183, 8.895, 5.497], [10.059, 8.465, 11.334], [2.973, 3.542, 11.255], [4.199, 9.35, 16.312], [9.617, 5.263, 22.202], [9.335, 6.599, 18.307], [7.881, 5.073, 18.588], [9.066, 7.496, 15.728], [0.868, 1.128, 22.495], [6.117, 9.037, 23.592], [2.613, 3.79, 23.594], [6.117, 10.511, 22.202], [4.415, 6.734, 20.457], [9.491, 2.516, 19.838], [6.116, 2.538, 22.009], [0.759, 1.687, 20.26], [7.896, 6.498, 20.391], [4.365, 2.494, 23.967], [0.866, 2.499, 23.967], [2.248, 4.842, 18.772], [7.891, 10.514, 18.332], [9.616, 3.792, 23.594], [2.618, 10.513, 22.208], [9.474, 7.797, 19.887], [6.113, 3.789, 23.594], [8.35, 4.491, 16.527], [0.867, 7.747, 23.968], [9.62, 9.041, 23.596], [4.276, 4.565, 17.997], [2.617, 2.541, 22.009], [1.244, 7.673, 17.848], [4.366, 1.127, 22.494], [4.364, 6.375, 22.487], [5.224, 7.645, 17.039], [6.12, 7.787, 22.005], [10.101, 9.498, 18.837], [7.862, 2.494, 23.965], [7.766, 8.853, 15.281], [0.546, 5.251, 15.977], [6.044, 2.624, 19.804], [7.867, 7.744, 23.961], [0.866, 6.38, 22.491], [6.17, 7.749, 19.963], [0.862, 4.941, 24.02], [7.975, 1.184, 20.25], [4.336, 1.343, 20.279], [4.32, 1.237, 15.332], [4.365, 4.935, 24.015], [9.307, 5.751, 15.021], [7.806, 3.76, 20.105], [9.622, 2.543, 22.01], [2.617, 9.039, 23.594], [1.273, 10.251, 16.88], [6.24, 3.884, 18.116], [3.671, 6.734, 17.984], [4.939, 8.844, 18.869], [7.865, 4.936, 24.016], [7.773, 9.022, 19.741], [9.619, 10.513, 22.207], [7.685, 1.694, 15.065], [6.205, 1.067, 18.356], [6.116, 5.26, 22.202], [2.764, 7.503, 19.624], [7.556, 5.262, 13.907], [4.368, 7.742, 23.961], [2.615, 7.79, 22.007], [9.627, 7.793, 22.008], [6.451, 6.601, 18.31], [7.865, 6.375, 22.49], [0.863, 6.84, 20.269], [2.613, 5.263, 22.205], [7.866, 1.125, 22.494], [4.369, 10.184, 24.019], [7.865, 10.185, 24.02], [0.869, 10.189, 24.024], [0.64, 5.652, 17.906], [9.561, 3.677, 14.399], [5.735, 3.553, 14.809], [4.147, 10.892, 18.199], [6.347, 7.336, 15.279], [3.606, 2.624, 17.88], [0.154, 1.732, 15.585], [2.6, 2.904, 19.88], [5.816, 5.5, 14.596], [6.921, 9.214, 17.09], [9.009, 4.384, 12.237], [3.176, 3.581, 14.769], [5.601, 3.305, 10.824], [8.925, 1.838, 17.808], [4.916, 5.616, 16.293], [3.629, 7.676, 12.266], [1.244, 3.176, 14.109], [9.206, 10.149, 16.114], [6.99, 10.402, 11.099], [7.026, 0.786, 12.952], [2.337, 9.5, 19.141], [4.566, 4.027, 19.965], [8.874, 2.653, 15.967]]}, "notes_on_the_results": {"known_limit": "Where our DFT code holds a lanthanide's 4f shell in the core, it uses pslibrary's PAW files with an added f projector. That projector was set by agreement with VASP, so a repeat in VASP isn't wholly independent. "}, "run_times": ["melt and quench of 2 cells with the learned potential PET-MAD, 64 runs (166 atoms): 2,088 to 6,981 s each on 4 vCPUs (AMD EPYC, Intel Xeon).", "r²SCAN relaxation in our DFT code, 127 runs (166 atoms): 126 to 1,321 s each on 16 vCPUs (AMD EPYC, Intel Xeon).", "HSE06 single point in our DFT code, 4 runs (166 atoms): 553 to 970 s each on 16 vCPUs (AMD EPYC, Intel Xeon)."]}